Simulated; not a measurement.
{"formula": "Na2MnN2", "space_group": "Ibam", "property": "effective masses", "method": {"name": "r²SCAN without spin–orbit coupling or phonons, as the bare bands' conductivity masses, averaged over each edge's carriers at 300 K", "program": "The DFT code and BoltzTraP2 26.3.1", "known_error": "We have no test on magnets or on bands as narrow as its holes', whose masses depend strongly on the functional, and whose real carriers often hop as small polarons."}, "notes": ["A carrier's mass is the harmonic mean over directions.", "The distance to the next band is the least at one k-point, among the states within 0.1 eV of the edge.", "The masses are averaged over magnetic domains.", "The moments are held in their order, which a real crystal may have lost at 300 K. Another order, even of nearly the same energy, can halve or double a heavy mass.", "Values are capped at 50 mₑ. A heavier mass is only rough, and the interpolation's noise can make it far too light.", "The remaining notes are on the crystal's structure and ground state.", "r²SCAN can choose the wrong magnetic order, or give one to a crystal that really has none."], "caution": "Some of these results are doubtful; see the notes after them.", "structure": {"cell": {"a": 5.477, "b": 9.533, "c": 4.973}, "sites": [["Na", "8j", 0.1201, 0.3431, 0], ["Mn", "4a", 0, 0, 0.25], ["N", "8j", 0.1819, 0.096, 0]], "relaxed_in": "r²SCAN", "starting_structure": "a calculated one from the Alexandria database"}, "values": {"electron_mass_mₑ": 1.6, "electron_masses_by_direction_mₑ": {"along c": 0.66, "along a": 4.2, "along b": 6.9}, "electron_density_of_states_mass_mₑ": 3.2, "effective_density_of_conduction_states_at_300_K_per_cm3": 1.4e+20, "distance_to_the_next_conduction_band_of_its_spin_eV": 0.0, "hole_mass_mₑ": 3.3, "hole_masses_by_direction_mₑ": {"along c": 1.2, "along b": 24, "along a": "over 50"}, "hole_density_of_states_mass_mₑ": 8.8, "effective_density_of_valence_states_at_300_K_per_cm3": 6.5e+20, "distance_to_the_next_valence_band_of_its_spin_eV": 0.0}, "ground_state": {"method": "r²SCAN", "program": "dft", "energy_above_hull_meV_per_atom": 0, "magnetic_order": "antiferromagnetic"}, "notes_on_the_results": {"notes": ["Holes: 1.19 mₑ along c, 23.8 along b and 51 along a, with a harmonic mean of 3.33. Their density-of-states mass, with all bands and valleys, is 8.78 mₑ. At the edge's own wavevector, the next band of its spin lies 0.06 eV lower. Among the states within 0.1 eV of the edge, that vertical distance falls to zero.", "The gap of these bands, 0.64 eV, is well under HSE06's, 1.99, but HSE06 can overstate the gaps of such compounds, so either may be the nearer.", "The magnetic cell is twice as large as the crystal's primitive cell. That folds the bands, so the next band can be the same one, brought from another wavevector.", "The remaining notes are on the crystal's structure and ground state.", "Without a U, the gap in r²SCAN of a compound with moments on an open d shell can be several times too narrow."]}, "run_times": {"this_property": ["r²SCAN single point with band energies, 6 runs (20 atoms, 192 k-points, spin-polarised): from 14 s (bands at 1 k-point) to 2.0 min (bands at 320 k-points) on 16 vCPUs, summing to 4.9 min.", "BoltzTraP2, band interpolation and Boltzmann transport (20 atoms, 16 bands, 577 irreducible k-points): 8 s on 4 vCPUs (Intel Xeon).", "Together these used 79 vCPU-minutes."]}}